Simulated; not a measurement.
{"formula": "Ba3Sr12La", "space_group": "P4/mmm", "property": "Bader charges", "method": {"name": "r²SCAN, with Bader's analysis of the density", "program": "our DFT code", "known_error": "In our tests on over 100 crystals, our DFT code's and VASP's mean charges of an element differed by 0.01 e in the median, and by about 0.3 e at most, in perchlorates, where our DFT code's match a calculation with all the electrons."}, "notes": ["Sites are numbered by element in the order of the structure's list, and are given only where an element's atoms differ by 0.05 e or more.", "A Bader charge is not an oxidation state: in a salt it's usually smaller, and in an alloy it also counts how the atoms share the space.", "Our own script averages the atoms' charges, and gives any maximum of the density on a bond between two like atoms of a non-metal or metalloid to those atoms.", "The remaining notes are on the crystal's structure and ground state.", "r²SCAN can give a metal moments that are too large, or that the real one lacks, and can choose the wrong order."], "caution": "Some of these results are doubtful; see the notes after them.", "values": {"mean_charges_e": null}, "structure": {"cell": {"a": 6.661, "c": 20.546}, "sites": [["Ba", "1a", 0, 0, 0], ["Ba", "2g", 0, 0, 0.2636], ["Sr", "1c", 0.5, 0.5, 0], ["Sr", "1d", 0.5, 0.5, 0.5], ["Sr", "2h", 0.5, 0.5, 0.2593], ["Sr", "4i", 0, 0.5, 0.1296], ["Sr", "4i", 0, 0.5, 0.3874], ["La", "1b", 0, 0, 0.5]], "relaxed_in": "r²SCAN", "starting_structure": "a calculated one from the Alexandria database"}, "ground_state": {"method": "r²SCAN", "program": "our DFT code", "energy_above_hull_meV_per_atom": 34, "magnetic_order": "antiferromagnetic"}, "notes_on_the_results": {"notes": ["A run for this analysis departs from the ground state's: a moment differs by 2.00 μB. So one of the two isn't converged, or they are in different states. For that reason its figures, which follow, don't count as the crystal's values.", "Bader charges, in e, as each element's mean: Ba +0.39, Sr +0.12 and La −2.64.", "Where an element's atoms differ, their charges by site are: Ba1 +0.19, Ba2 +0.48, Sr1 +0.01, Sr2 +0.72, Sr3 −0.02, Sr4 −0.23 and Sr5 +0.42.", "The atoms' regions have mean volumes, in Å³, of: Ba 53.4, Sr 53.6 and La 107.9."]}, "run_times": {"this_property": ["Our DFT code, r²SCAN single point with Bader charges (32 atoms, 147 k-points, spin-polarised): 20 min on 32 vCPUs (AMD EPYC)."]}}